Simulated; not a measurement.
{"formula": "BaWF7", "space_group": "P2_1/m", "property": "orbital make-up of the electronic states", "method": {"name": "r²SCAN+U (U = 3 eV on W), with Löwdin's projections of the states", "program": "our DFT code", "known_error": "In our tests on eleven compounds of Cr to Ni, VASP's U, which acts on other orbitals than our DFT code's, gave the d states 1 to 9 points more of the valence edge, in one made the lowest empty state another band's, and moved the d states' centre up by up to 0.4 eV and the anion's p down by up to 0.6 in the five where those were compared, while another choice of orbitals often changes a share by 10 to 60% of itself."}, "notes": ["Our DFT code projects the states on free atoms' orbitals, made orthogonal by Löwdin's method, and our own script averages over energy, so counts and shares are approximate.", "A shell's centre is the mean energy of the middle 80% of its filled states, over all its element's atoms, and its marks are the means around their 10% and 90% points. Its count includes its share of the bonds, so a formally empty shell has one too.", "What a shell has below the lowest energy that is counted, as in the 2s bands of N, O and F, is left out, so its count can be short.", "Energies are from the valence-band top, and states are counted down to −12 eV, or −17 for Ba 5p. A shell may have gaps between its marks, so its centre is a mean and needn't be a level. Weight in a distant band can pull a mark far out, and the centre too.", "The U lowers the filled states of the shell that it acts on and raises the empty ones, so these figures depend on its size.", "The shares of the highest filled and the lowest empty state are means over any states that are degenerate with them. Those within 0.3 eV can differ, since a flatter band nearby can outweigh that state.", "The rest of the states lies in shells that aren't named, such as most elements' outer s, or in no orbital, as between the atoms. Most metals' empty p shells aren't projected on, so their neighbours' counts and shares take in part of that weight.", "The empty d shell of Ba is projected on for the shares, and not for the counts.", "The d shell of Ba is wide enough to take in part of the neighbours' states, so its weight in the filled states can be too high.", "These states are calculated without spin–orbit coupling, which would split Ba 5p and W 5d.", "The remaining notes are on the crystal's structure and ground state.", "The gap in r²SCAN+U may be too narrow, but a U on Mo or W can also open a gap in a crystal that is really a metal.", "The magnetic orders were compared without spin–orbit coupling, which is strong on W, and can change which is lowest.", "r²SCAN+U can choose the wrong magnetic order, or give one to a crystal that really has none.", "A U can give moments to a compound with one d electron that really has none, as it does the metal SrVO₃, and VO₂, whose ions really pair."], "caution": "The crystal's structure or ground state is in some doubt; see the notes after the results.", "values": {"filled_shells": {"Ba 5p": {"electrons_per_atom": 6.0, "centre_eV": -11.49, "lower_mark_eV": -11.6, "upper_mark_eV": -10.0}, "W 5d": {"electrons_per_atom": 2.9, "centre_eV": -5.76, "lower_mark_eV": -7.2, "upper_mark_eV": 0.0}, "F 2p": {"electrons_per_atom": 5.6, "centre_eV": -4.87, "lower_mark_eV": -6.9, "upper_mark_eV": -3.4}}, "shares_within_0.3_eV_of_the_valence_band_top_percent": {"W 5d": 59, "F 2p": 37, "Ba 5d": 1, "the rest": 3}, "shares_within_0.3_eV_of_the_conduction_band_bottom_percent": {"W 5d": 72, "F 2p": 22, "Ba 5d": 1, "the rest": 4}, "shares_of_the_highest_filled_state_percent": {"W 5d": 59, "F 2p": 37, "Ba 5d": 1, "the rest": 3}, "shares_of_the_lowest_empty_state_percent": {"W 5d": 72, "F 2p": 20, "Ba 5d": 4, "the rest": 5}, "other_spins_edge_below_the_valence_band_top_eV": 3.07, "other_spins_edge_above_the_conduction_band_bottom_eV": 0.63, "top_and_bottom_have_opposite_spins": false}, "structure": {"cell": {"a": 5.029, "b": 7.491, "c": 6.912, "beta": 94.13}, "sites": [["Ba", "2e", 0.0339, 0.25, 0.2986], ["W", "2e", 0.4561, 0.25, 0.7751], ["F", "2e", 0.1499, 0.25, 0.9326], ["F", "2e", 0.5799, 0.25, 0.5104], ["F", "2e", 0.6128, 0.25, 0.0441], ["F", "4f", 0.2013, 0.0799, 0.6434], ["F", "4f", 0.321, 0.5421, 0.2064]], "relaxed_in": "r²SCAN+U (U = 3 eV on W)", "starting_structure": "a guess, made by putting other elements into another crystal's structure, and relaxing or resizing it with learned potentials"}, "ground_state": {"method": "r²SCAN+U", "program": "our DFT code", "energy_above_hull_meV_per_atom": 0, "magnetic_order": "ferromagnetic", "kind_of_order_is_decided_in_this_method": false}, "notes_on_the_results": {"notes": ["The highest energy at which Ba 5p holds most of the states is −11.39 eV, and the next band begins 3.85 eV above that.", "The remaining notes are on the crystal's structure and ground state.", "Learned potentials relaxed some other structures of this formula and put them higher, and DFT didn't calculate them, so one may still be lower.", "The magnetic order is undecided, since the lowest states are too close to rank with confidence.", "The gap depends on the order: in r²SCAN+U and on the same k-points, another state, with opposed spins and no net moment, has a gap that is 0.07 eV wider.", "The electrons with a U may settle in several states, and this is the lowest that a search found in this cell."]}, "run_times": {"this_property": ["Our DFT code, r²SCAN+U single point with density of states, 2 runs (18 atoms, 80 k-points, 704-point k-mesh for the density of states, spin-polarised): 60 to 62 s each on 16 vCPUs (AMD EPYC).", "Of these, the runs added for the analysis of the shells (methods run: r²SCAN+U) used 16 vCPU-minutes.", "Of these, the runs added for the analysis of the band edges (methods run: r²SCAN+U) used 17 vCPU-minutes.", "A calculation may also rest on runs that weren't added for it."]}}